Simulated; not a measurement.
{"formula": "La2FeN3", "space_group": "C2/c", "property": "magnetocrystalline anisotropy and orbital moments", "method": {"name": "r²SCAN with spin–orbit coupling, in the projected form, by second variation, without the spins' canting", "program": "dft", "known_error": "On insulators with first-row d³ or high-spin d⁵ ions in our tests, it missed the measured anisotropy by up to 0.35 meV per magnetic atom. On eight of those in the DFT code, second variation missed by up to 0.13 meV, which was half of that crystal's measured value, and gave the wrong sign for one with a tiny anisotropy. r²SCAN has no unique form for spins that can tilt. On 60 random magnets with small cells, in the DFT code but with older PAW data and coarser k-meshes, the spin–orbit part in its multicollinear form, which we trust less, differed from the projected form's by a median of 21%, and had the other sign for 6."}, "notes": ["These values belong to the calculated collinear order, which may well not be the real one, and another order would have others.", "The anisotropy is for 0 K, and includes the dipolar energy. We haven't tested the orbital moments against measurements.", "An element's sites are numbered as they come in the structure.", "The remaining notes are on the crystal's structure and ground state.", "r²SCAN can choose the wrong magnetic order, or give one to a crystal that really has none."], "caution": "Some of these results are doubtful; see the notes after them.", "values": {"anisotropy_constant_MJ_per_m3": 0.27, "anisotropy_energy_meV_per_magnetic_atom": 0.15, "easy_axis": "b", "hard_axis": "[1 0 0.13]", "direction_is_clear_of_the_known_error": false, "orbital_moments_μB": {"spins along b": {"Fe": 0.025}, "spins along [1 0 −2]": {"Fe": 0.02}}}, "structure": {"cell": {"a": 5.531, "b": 10.993, "c": 12.009, "beta": 93.23}, "sites": [["La", "8f", 0.236, 0.2049, 0.3489], ["La", "8f", 0.241, 0.1047, 0.9283], ["Fe", "8f", 0.2236, 0.5002, 0.8309], ["N", "4e", 0, 0.3972, 0.25], ["N", "4e", 0, 1.0024, 0.25], ["N", "8f", 0.1851, 0.3241, 0.8693], ["N", "8f", 0.2272, 0.0988, 0.5355]], "relaxed_in": "r²SCAN", "starting_structure": "a calculated one from the Alexandria database"}, "ground_state": {"method": "r²SCAN", "program": "dft", "energy_above_hull_meV_per_atom": 0, "magnetic_order": "antiferromagnetic"}, "notes_on_the_results": {"notes": ["In the calculated order, spins are opposed in all of the Fe–Fe pairs at 3.06 Å and in all at 3.71 Å. The real crystal's pattern can be another.", "Spin–orbit coupling is added to the collinear state by second variation. In r²SCAN the spin moments within atomic spheres are Fe ±2.92, N3 ±0.08, N4 ±0.13 μB. Without spin–orbit coupling, and on a rough k-mesh, the gap is about 0.8 eV.", "The easiest direction comes out as b. Spins along [1 0 −2] cost 0.155 meV per magnetic atom more, and along [1 0 0.13], the hardest, 0.280. The barrier between the first two is K = 0.272 MJ/m³. In our tests on insulators semilocal functionals have missed by as much as this K, so which direction is easiest is in some doubt.", "In meV per magnetic atom, the energy along [1 0 −2] less that along b is made of +0.135 from spin–orbit coupling in second variation and +0.020 from the dipolar fields between the atoms (without a sample's shape). Half the change in each element's spin–orbit energy is La +0.077, Fe +0.053, N +0.003. That splits what two elements cause together equally between them, and would add up to the first part if second order were exact.", "Orbital moments are means over a site's atoms, projected on orthogonalised (Löwdin) atomic orbitals, in second variation, and positive where parallel to the atom's spin.", "The dipolar part is summed over the spin density of the run without spin–orbit coupling. It leaves out each atom's field on itself, taking an atom to be all the points that lie nearest to it. With touching spheres as the atoms, it would be +0.016 meV per magnetic atom, in place of +0.020.", "In its projected form, r²SCAN sees the spin density only along the direction that is being tested, so a tilt of the spins away from that direction has no exchange field. Symmetry lets the spins cant when they lie along some of these directions. The projected form leaves out the energy of that canting, which can exceed the whole anisotropy, and reverse its sign. Second variation in the multicollinear form, which includes canting but can also give an ion a false anisotropy, above all one of spin ½, would make the whole energy along [1 0 −2] less that along b +0.141 meV per magnetic atom, in place of +0.155.", "The finest k-mesh has 400 points, with a smearing of 0.05 eV. The directions are compared by their free energies at that smearing. The PAW data and the cutoff, of 561 eV, are the defaults of the DFT code.", "The remaining notes are on the crystal's structure and ground state.", "Without a U, the gap in r²SCAN of a compound with moments on an open d shell can be several times too narrow."]}, "run_times": {"this_property": ["r²SCAN single point (24 atoms, 50 k-points, spin-polarised): 69 s on 8 vCPUs (Intel Xeon).", "NumPy and SciPy, dipolar sum over the spin density: 24 s on 8 vCPUs (Intel Xeon).", "r²SCAN single point with force-theorem magnetic anisotropy, continued from the converged state, 3 runs (24 atoms, 50 k-points, spin-polarised): from 4.1 min to 17 min (400-point k-mesh for the non-self-consistent bands) on 8 vCPUs (Intel Xeon), summing to 38 min.", "Together these used 5.2 vCPU-hours."]}}